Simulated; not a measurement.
{"material": "amorphous Fe₇₂B₁₆Hf₁₂", "nominal_atomic_percent": {"B": 16.0, "Fe": 72.0, "Hf": 12.0}, "how_its_cells_were_made": "The learned potential PET-OMat-S 1.0 cooled 4 melts of about 100 atoms (starting temperature 3500 to 4000 K) at 95 to 110 K/ps, with its pressure corrected to DFT's, to 45% of their starting temperature, and then to 300 K in a few ps. VASP, in r²SCAN at one k-point, with collinear spin from a ferromagnetic start, then relaxed each glass's atoms and volume at 0 K. So fast a quench leaves more disorder than a real glass has, and the composition may really crystallise or unmix.", "cell": "Number 1 of 4. One cell's values scatter about the glass's.", "atoms_in_the_cell": {"B": 16, "Fe": 72, "Hf": 12}, "structure": {"method": "A learned potential's quench, relaxed in r²SCAN by VASP.", "cubic_cell_side_angstrom": 10.594, "positions_angstrom": {"B": [[7.96, 7.02, 6.59], [2.23, 1.1, 9.53], [0.7, 2.06, 4.5], [1.51, 2.89, 3.04], [1.49, 9.39, 5.1], [7.06, 0.3, 0.25], [4.57, 5.25, 2.65], [3.62, 1.06, 4.07], [6.17, 7.12, 0.31], [5.49, 3.94, 9.88], [7.59, 8.45, 2.94], [0.09, 8.39, 4.72], [4.12, 7.7, 5.03], [5.96, 10.28, 8.04], [7.41, 3.37, 1.39], [0.32, 6.17, 0.89]], "Fe": [[2.96, 4.16, 1.91], [5.58, 0.59, 3.79], [5.83, 6.63, 8.95], [5.97, 6.98, 2.3], [10.03, 6.86, 6.06], [2.3, 0.66, 5.75], [2.91, 5.19, 4.2], [2.11, 4.72, 6.76], [2.06, 10.53, 0.92], [2.58, 2.88, 4.88], [6.76, 8.87, 9.83], [0.68, 4.54, 2.02], [4.74, 3.2, 3.7], [4.29, 4.71, 8.44], [5.93, 7.9, 6.23], [3.64, 2.76, 10.13], [1.31, 2.38, 0.91], [6.33, 5.67, 6.77], [9.48, 8.84, 9.17], [10.09, 2.3, 2.82], [2.89, 2.58, 7.63], [10.57, 4.84, 7.98], [4.59, 1.77, 5.77], [8.93, 4.44, 2.55], [7.13, 4.44, 8.62], [6.06, 1.35, 1.7], [1.36, 6.85, 7.54], [0.9, 2.75, 8.97], [3.67, 0.36, 7.96], [3.54, 1.78, 2.07], [8.4, 6.52, 8.68], [10.43, 0.08, 2.06], [8.1, 10.59, 3.25], [7.67, 8.78, 7.6], [1.14, 0.52, 7.76], [0.11, 6.81, 9.59], [3.61, 7.29, 2.93], [4.34, 8.14, 0.28], [5.25, 5.93, 4.52], [9.47, 0.15, 7.15], [1.47, 8.9, 2.99], [3.97, 9.85, 2.2], [3.92, 6.45, 6.69], [1.85, 7.24, 5.08], [0.33, 8.96, 6.86], [3.28, 6.85, 8.99], [8.6, 9.68, 0.82], [4.47, 5.7, 0.52], [6.27, 9.37, 1.6], [9.57, 8.64, 3.04], [4.38, 4.11, 6.11], [7.5, 2.34, 3.26], [3.41, 9.49, 4.4], [6.6, 4.71, 2.77], [8.66, 5.01, 6.7], [10.35, 0.07, 4.79], [5.83, 8.77, 4.0], [4.94, 10.07, 6.15], [7.7, 0.35, 8.95], [6.98, 2.41, 10.2], [0.41, 6.7, 3.0], [4.7, 8.71, 8.41], [9.21, 2.21, 5.1], [6.94, 5.09, 0.31], [8.58, 1.58, 1.13], [8.58, 8.78, 5.28], [0.61, 2.53, 6.53], [0.22, 8.59, 0.81], [1.77, 0.73, 3.27], [5.21, 3.48, 1.25], [2.89, 8.8, 6.69], [2.2, 7.2, 0.92]], "Hf": [[5.64, 2.25, 8.02], [9.49, 4.1, 10.51], [7.27, 0.47, 5.89], [6.87, 3.6, 5.35], [4.66, 0.22, 10.31], [0.18, 4.51, 4.76], [8.55, 7.02, 1.02], [10.36, 0.63, 9.99], [1.91, 4.85, 9.99], [1.98, 9.07, 9.31], [7.99, 6.43, 4.23], [8.83, 2.54, 7.87]]}}, "density": {"method": "The volume that VASP's r²SCAN gave after the learned potential's quench.", "known_error": "Against 31 measured amorphous metals it was 3% high on average, and its root-mean-square error in a change was 9%.", "g_per_cm3": 8.85}}